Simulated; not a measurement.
{"series": "Ions by the loss of NEtMe from Si(NEtMe)X2, in the gas", "what_changes": "the ligand X", "about": "These values are gathered from the members' own records, and the series may have further members that aren't given here. A pair of members is compared in the methods that have both. The methods disagree on it if two put it in opposite orders, each by more than any stated margin, and it's otherwise too close to tell if one is within that margin. Signs are counted likewise. A percentage is null where the mean size is within the margin. Agreement between methods doesn't show that they're right.", "quantities": [{"quantity": "the threshold at 0 K of dissociative attachment, with the electron on what is lost, in eV", "methods_and_checks": ["A threshold is the least energy that an electron has to bring for the parts at rest, with no barrier or resonance calculated, and a negative one means that the step gives out energy. Single points in PySCF, in a triple-zeta basis with diffuse functions (quadruple zeta for CCSD(T)), on ωB97X-D3(BJ) structures, with a shared spin–orbit shift and, unless the value is vertical, zero-point energy. A member may never have been made. Each ion has the lowest form that any start reached. Other isomers weren't searched for, and may lie lower. Thresholds of attachment aren't checked against measurements."], "members": [{"member": "e⁻ + SiH2(NEtMe) → SiH2 + NEtMe⁻ (X = H)", "ωB97M-V": 2.25, "PBE0-D3(BJ)": 2.54, "r²SCAN-D4": 2.56, "B2GP-PLYP-D3(BJ)": 2.45, "CCSD(T)": 2.32}, {"member": "e⁻ + SiMe2(NEtMe) → SiMe2 + NEtMe⁻ (X = Me)", "ωB97M-V": 2.17, "PBE0-D3(BJ)": 2.45, "r²SCAN-D4": 2.44, "B2GP-PLYP-D3(BJ)": 2.37, "CCSD(T)": 2.27}, {"member": "e⁻ + SiF2(NEtMe) → SiF2 + NEtMe⁻ (X = F)", "ωB97M-V": 1.26, "PBE0-D3(BJ)": 1.6, "r²SCAN-D4": 1.64, "B2GP-PLYP-D3(BJ)": 1.51, "CCSD(T)": 1.41}, {"member": "e⁻ + SiCl2(NEtMe) → SiCl2 + NEtMe⁻ (X = Cl)", "ωB97M-V": 1.53, "PBE0-D3(BJ)": 1.81, "r²SCAN-D4": 1.81, "B2GP-PLYP-D3(BJ)": 1.75, "CCSD(T)": 1.65}, {"member": "e⁻ + Si(NMe2)2(NEtMe) → Si(NMe2)2 + NEtMe⁻ (X = NMe2, dimethylamido)", "ωB97M-V": 1.29, "PBE0-D3(BJ)": 1.52, "r²SCAN-D4": 1.5, "B2GP-PLYP-D3(BJ)": 1.43}, {"member": "e⁻ + Si(NEtMe)(OMe)2 → Si(OMe)2 + NEtMe⁻ (X = OMe, methoxo)", "ωB97M-V": 1.18, "PBE0-D3(BJ)": 1.45, "r²SCAN-D4": 1.47, "B2GP-PLYP-D3(BJ)": 1.37, "CCSD(T)": 1.32}], "agreement": {"margin": 0.05, "all methods": {"on_each_member's_sign": {"agree": 6, "disagree": 0}, "on_each_pair's_order": {"agree": 12, "disagree": 0, "too_close_to_tell": 3}}, "PBE0-D3(BJ) against ωB97M-V": {"on_each_member's_sign": {"agree": 6, "disagree": 0}, "on_each_pair's_order": {"agree": 14, "disagree": 0, "too_close_to_tell": 1}, "mean_difference": 0.282, "mean_absolute_difference_as_percent_of_the_mean_size": 17.5, "mean_absolute_difference_in_changes_between_members_as_percent_of_their_mean_size": 7.3}, "r²SCAN-D4 against ωB97M-V": {"on_each_member's_sign": {"agree": 6, "disagree": 0}, "on_each_pair's_order": {"agree": 13, "disagree": 0, "too_close_to_tell": 2}, "mean_difference": 0.29, "mean_absolute_difference_as_percent_of_the_mean_size": 18.0, "mean_absolute_difference_in_changes_between_members_as_percent_of_their_mean_size": 11.8}, "B2GP-PLYP-D3(BJ) against ωB97M-V": {"on_each_member's_sign": {"agree": 6, "disagree": 0}, "on_each_pair's_order": {"agree": 14, "disagree": 0, "too_close_to_tell": 1}, "mean_difference": 0.2, "mean_absolute_difference_as_percent_of_the_mean_size": 12.4, "mean_absolute_difference_in_changes_between_members_as_percent_of_their_mean_size": 7.7}, "CCSD(T) against ωB97M-V": {"on_each_member's_sign": {"agree": 5, "disagree": 0}, "on_each_pair's_order": {"agree": 9, "disagree": 0, "too_close_to_tell": 1}, "mean_difference": 0.116, "mean_absolute_difference_as_percent_of_the_mean_size": 6.9, "mean_absolute_difference_in_changes_between_members_as_percent_of_their_mean_size": 6.6}}}, {"quantity": "the threshold at 0 K of dissociative ionisation, in eV", "methods_and_checks": ["A threshold is the least energy that an electron has to bring for the parts at rest, with no barrier or resonance calculated, and a negative one means that the step gives out energy. Single points in PySCF, in a triple-zeta basis with diffuse functions (quadruple zeta for CCSD(T)), on ωB97X-D3(BJ) structures, with a shared spin–orbit shift and, unless the value is vertical, zero-point energy. A member may never have been made. Each ion has the lowest form that any start reached. Other isomers weren't searched for, and may lie lower. The check that follows covers only the members that are marked as within it. On 16 measured thresholds of dissociative ionisation (of halomethanes, three hydrides and three carbonyls), ωB97M-V is off by a mean of 0.25 eV (2.1%), which passes the limit of 3% that was set beforehand, as do its trends."], "members": [{"member": "e⁻ + SiH2(NEtMe) → SiH2⁺ + NEtMe + 2 e⁻ (X = H)", "ωB97M-V": 11.86, "PBE0-D3(BJ)": 11.97, "r²SCAN-D4": 11.93, "B2GP-PLYP-D3(BJ)": 11.92, "CCSD(T)": 12.05}, {"member": "e⁻ + SiMe2(NEtMe) → SiMe2⁺ + NEtMe + 2 e⁻ (X = Me)", "ωB97M-V": 10.48, "PBE0-D3(BJ)": 10.5, "r²SCAN-D4": 10.43, "B2GP-PLYP-D3(BJ)": 10.57, "CCSD(T)": 10.74}, {"member": "e⁻ + SiF2(NEtMe) → SiF2⁺ + NEtMe + 2 e⁻ (X = F)", "ωB97M-V": 12.61, "PBE0-D3(BJ)": 12.7, "r²SCAN-D4": 12.59, "B2GP-PLYP-D3(BJ)": 12.72, "CCSD(T)": 12.8}, {"member": "e⁻ + SiCl2(NEtMe) → SiCl2⁺ + NEtMe + 2 e⁻ (X = Cl)", "ωB97M-V": 11.72, "PBE0-D3(BJ)": 11.76, "r²SCAN-D4": 11.64, "B2GP-PLYP-D3(BJ)": 11.82, "CCSD(T)": 11.9}, {"member": "e⁻ + Si(NMe2)2(NEtMe) → Si(NMe2)2⁺ + NEtMe + 2 e⁻ (X = NMe2, dimethylamido)", "ωB97M-V": 9.41, "PBE0-D3(BJ)": 9.35, "r²SCAN-D4": 9.23, "B2GP-PLYP-D3(BJ)": 9.38}, {"member": "e⁻ + Si(NEtMe)(OMe)2 → Si(OMe)2⁺ + NEtMe + 2 e⁻ (X = OMe, methoxo)", "ωB97M-V": 10.34, "PBE0-D3(BJ)": 10.37, "r²SCAN-D4": 10.24, "B2GP-PLYP-D3(BJ)": 10.37, "CCSD(T)": 10.54}], "agreement": {"margin": 0.05, "all methods": {"on_each_member's_sign": {"agree": 6, "disagree": 0}, "on_each_pair's_order": {"agree": 15, "disagree": 0}}, "PBE0-D3(BJ) against ωB97M-V": {"on_each_member's_sign": {"agree": 6, "disagree": 0}, "on_each_pair's_order": {"agree": 15, "disagree": 0}, "mean_difference": 0.0383, "mean_absolute_difference_as_percent_of_the_mean_size": 0.5, "mean_absolute_difference_in_changes_between_members_as_percent_of_their_mean_size": 4.9}, "r²SCAN-D4 against ωB97M-V": {"on_each_member's_sign": {"agree": 6, "disagree": 0}, "on_each_pair's_order": {"agree": 15, "disagree": 0}, "mean_difference": -0.06, "mean_absolute_difference_as_percent_of_the_mean_size": 0.8, "mean_absolute_difference_in_changes_between_members_as_percent_of_their_mean_size": 7.0}, "B2GP-PLYP-D3(BJ) against ωB97M-V": {"on_each_member's_sign": {"agree": 6, "disagree": 0}, "on_each_pair's_order": {"agree": 15, "disagree": 0}, "mean_difference": 0.06, "mean_absolute_difference_as_percent_of_the_mean_size": 0.6, "mean_absolute_difference_in_changes_between_members_as_percent_of_their_mean_size": 4.3}, "CCSD(T) against ωB97M-V": {"on_each_member's_sign": {"agree": 5, "disagree": 0}, "on_each_pair's_order": {"agree": 10, "disagree": 0}, "mean_difference": 0.204, "mean_absolute_difference_as_percent_of_the_mean_size": 1.8, "mean_absolute_difference_in_changes_between_members_as_percent_of_their_mean_size": 2.9}}}, {"quantity": "the threshold at 0 K of dissociative attachment, with the electron on what remains, in eV", "methods_and_checks": ["A threshold is the least energy that an electron has to bring for the parts at rest, with no barrier or resonance calculated, and a negative one means that the step gives out energy. Single points in PySCF, in a triple-zeta basis with diffuse functions (quadruple zeta for CCSD(T)), on ωB97X-D3(BJ) structures, with a shared spin–orbit shift and, unless the value is vertical, zero-point energy. A member may never have been made. Each ion has the lowest form that any start reached. Other isomers weren't searched for, and may lie lower. Thresholds of attachment aren't checked against measurements."], "members": [{"member": "e⁻ + SiH2(NEtMe) → SiH2⁻ + NEtMe (X = H)", "ωB97M-V": 1.84, "PBE0-D3(BJ)": 1.8, "r²SCAN-D4": 1.69, "B2GP-PLYP-D3(BJ)": 2.0, "CCSD(T)": 1.88}, {"member": "e⁻ + SiMe2(NEtMe) → SiMe2⁻ + NEtMe (X = Me)", "ωB97M-V": 2.42, "PBE0-D3(BJ)": 2.39, "r²SCAN-D4": 2.29, "B2GP-PLYP-D3(BJ)": 2.53, "CCSD(T)": 2.45}, {"member": "e⁻ + SiF2(NEtMe) → SiF2⁻ + NEtMe (X = F)", "ωB97M-V": 1.62, "PBE0-D3(BJ)": 1.64, "r²SCAN-D4": 1.64, "B2GP-PLYP-D3(BJ)": 1.81, "CCSD(T)": 1.78}, {"member": "e⁻ + SiCl2(NEtMe) → SiCl2⁻ + NEtMe (X = Cl)", "ωB97M-V": 1.02, "PBE0-D3(BJ)": 1.0, "r²SCAN-D4": 0.97, "B2GP-PLYP-D3(BJ)": 1.15, "CCSD(T)": 1.12}], "agreement": {"margin": 0.05, "all methods": {"on_each_member's_sign": {"agree": 4, "disagree": 0}, "on_each_pair's_order": {"agree": 5, "disagree": 0, "too_close_to_tell": 1}}, "PBE0-D3(BJ) against ωB97M-V": {"on_each_member's_sign": {"agree": 4, "disagree": 0}, "on_each_pair's_order": {"agree": 6, "disagree": 0}, "mean_difference": -0.0175, "mean_absolute_difference_as_percent_of_the_mean_size": 1.6, "mean_absolute_difference_in_changes_between_members_as_percent_of_their_mean_size": 4.3}, "r²SCAN-D4 against ωB97M-V": {"on_each_member's_sign": {"agree": 4, "disagree": 0}, "on_each_pair's_order": {"agree": 5, "disagree": 0, "too_close_to_tell": 1}, "mean_difference": -0.0775, "mean_absolute_difference_as_percent_of_the_mean_size": 5.1, "mean_absolute_difference_in_changes_between_members_as_percent_of_their_mean_size": 13.3}, "B2GP-PLYP-D3(BJ) against ωB97M-V": {"on_each_member's_sign": {"agree": 4, "disagree": 0}, "on_each_pair's_order": {"agree": 6, "disagree": 0}, "mean_difference": 0.147, "mean_absolute_difference_as_percent_of_the_mean_size": 8.6, "mean_absolute_difference_in_changes_between_members_as_percent_of_their_mean_size": 6.1}, "CCSD(T) against ωB97M-V": {"on_each_member's_sign": {"agree": 4, "disagree": 0}, "on_each_pair's_order": {"agree": 6, "disagree": 0}, "mean_difference": 0.0825, "mean_absolute_difference_as_percent_of_the_mean_size": 4.8, "mean_absolute_difference_in_changes_between_members_as_percent_of_their_mean_size": 10.2}}}]}